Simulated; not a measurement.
{"formula": "LaPSe4", "space_group": "P2_1/m", "property": "a calculation that gave no result", "of": {"calculation": "a core-hole calculation", "settings": {"element": "La", "functional": "hse06"}}, "method": {"name": "a core-hole calculation in HSE06, for the crystal as relaxed in r²SCAN+rVV10", "program": "dft"}, "notes": ["The remaining notes are on the crystal's structure and ground state.", "The gap in r²SCAN+rVV10 is typically 20 to 30% too narrow, by our tests."], "caution": "The crystal's structure or ground state is in some doubt; see the notes after the results.", "structure": {"cell": {"a": 6.877, "b": 6.819, "c": 7.355, "beta": 93.87}, "sites": [["La", "2e", 0.2149, 0.25, 0.435], ["P", "2e", 0.705, 0.25, 0.2842], ["Se", "2e", 0.4435, 0.25, 0.1047], ["Se", "2e", 0.6469, 0.25, 0.5808], ["Se", "4f", 0.1039, 0.0037, 0.7639]], "relaxed_in": "r²SCAN+rVV10", "starting_structure": "a calculated one from the Open Quantum Materials Database"}, "ground_state": {"method": "r²SCAN+rVV10", "program": "dft", "energy_above_hull_meV_per_atom": 37, "magnetic_order": "none"}, "notes_on_the_results": {"notes": ["It was stopped before it finished.", "The remaining notes are on the crystal's structure and ground state.", "The crystal's relaxation began in space group P-1 with 12 atoms in the primitive cell, and ended within 0.03 Å of the higher symmetry of space group P2_1/m.", "The crystal lies 37 meV per atom above another structure of this formula, one built by analogy with a form of LaPS₄, in space group I4_1/acd."]}, "run_times": {"this_calculation": ["HSE06 single point (12 atoms, 24 k-points): 16 s on 16 vCPUs (AMD EPYC).", "r²SCAN DFPT permittivity and Born charges with their ground state (12 atoms, 54 k-points, further k-points of its own for the field's response): 64 s on 16 vCPUs (Intel Xeon).", "pydefect, image-charge correction: 2 s on 4 vCPUs (AMD EPYC).", "HSE06 ΔSCF core-level binding energy from a ground state and a spin-polarised core-hole run, unfinished (24 atoms, 12 k-points): 6.0 h on 16 vCPUs (AMD EPYC).", "Together these used 96 vCPU-hours."]}}